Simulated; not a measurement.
{"formula": "Sr2Ag2TeSF2", "space_group": "P4mm", "property": "refractive index and optical absorption", "method": {"name": "r²SCAN by independent particles, moved to HSE06's gap, without excitons, local fields, phonons or spin–orbit coupling", "program": "dft", "known_error": "In our tests on 54 crystals with direct gaps over 1.2 eV, it missed the refractive index measured below the gap by 3% on average, while Abbe numbers were about a quarter too high, and absorption near the edge was often only half the measured."}, "notes": ["If p, d or f levels of Te form a band edge, spin–orbit coupling mixes them, which can shrink the spread between polarisations.", "The onsets share the error of HSE06's gap. In our tests on 80 compounds of Cu or Ag, HSE06 missed the measured gap by 0.35 eV on average, and was usually too narrow.", "The remaining notes are on the crystal's structure and ground state.", "r²SCAN puts Cu's and Ag's filled d levels too high, so such a compound's gap is typically 0.6 to 1.1 eV too narrow, and can close.", "With spin–orbit coupling a gap in r²SCAN is usually too narrow, so it needn't be nearer the real one than the gap without."], "caution": "Some of these results are doubtful; see the notes after them.", "structure": {"cell": {"a": 4.198, "c": 9.432}, "sites": [["Ag", "2c", 0.5, 0, 0], ["Sr", "1a", 0, 0, 0.32], ["Sr", "1b", 0.5, 0.5, 0.6077], ["Te", "1a", 0, 0, 0.7892], ["S", "1b", 0.5, 0.5, 0.181], ["F", "2c", 0.5, 0, 0.4672]], "relaxed_in": "r²SCAN", "starting_structure": "a calculated one from the Open Quantum Materials Database"}, "values": {"refractive_index_at_long_wavelengths": 2.34, "electronic_permittivity": 5.48, "refractive_index_at_589_nm": 2.54, "refractive_index_at_589_nm_by_polarisation": {"across c": 2.56, "along c": 2.5}, "birefringence_at_long_wavelengths": 0.001, "birefringence_at_589_nm": 0.066, "abbe_number": null, "onset_of_direct_absorption_at_1_per_μm_eV": 1.95, "onset_above_band_gap_eV": 0.05, "onset_of_direct_absorption_at_10_per_μm_eV": 3.9, "direct_absorption_at_589_nm_per_μm": 2.0, "efficiency_of_an_ideal_solar_cell_0.5_μm_thick_by_direct_absorption_percent": 22.1}, "ground_state": {"method": "r²SCAN", "program": "dft", "energy_above_hull_meV_per_atom": 44, "magnetic_order": "none"}, "notes_on_the_results": {"notes": ["Every transition is moved up by 0.44 eV, which makes the least direct gap 1.90 eV, as in HSE06. That is also its band gap.", "The transition across r²SCAN's least direct gap, at Γ, is allowed: its Kane energy 2|p|²/m is 1.60 eV, as a mean over polarisations (2.4 across c and 0.00 along c). That is summed over the 2 transitions within about 0.03 eV of the lowest.", "Some polarisation reaches 1 per μm at 1.92 eV, and at 3.13 eV all of them do, a spread of 1.21 eV. By axis, it is first reached at 1.92 eV across c and 3.13 eV along c.", "Up to 9 eV, the mean ε₂, smoothed by 0.1 eV, has peaks of 0.73 at 3.0 eV, 7.7 at 4.7 eV, 13 at 5.8 eV and 5.8 at 7.6 eV.", "Light of 589 nm lies above the direct gap, so the index there is the real part of a complex one, which we haven't tested and which can change fast with the wavelength. The mean index rises by 0.0034 from 656 to 486 nm, for an Abbe number of 452.9, which doesn't count, since the crystal absorbs at or near those wavelengths.", "Sunlight (AM1.5G) offers 17.1 mA/cm² above the band gap of 1.90 eV, of which a film 500 nm thick on a mirror, with no reflection at its front, absorbs 15.0. With only the radiative loss of a perfect absorber with that gap, a film's efficiency would be 22.1%.", "Spin–orbit coupling, which is left out, narrows the least direct gap by 0.20 eV, and may move the onsets by as much. The absorption at 589 nm could then be much stronger."]}, "run_times": {"this_property": ["HSE06 single point with band energies (8 atoms, 147 k-points, bands at 3 k-points): 21 s on 16 vCPUs (AMD EPYC).", "r²SCAN single point with independent-particle optics (8 atoms, 100 k-points, 50-point k-mesh for the optics, 90 bands, k·p interpolation between the k-points): 34 s on 4 vCPUs (AMD EPYC).", "r²SCAN single point with independent-particle optics (8 atoms, 100 k-points, 1 k-point for the optics, 22 empty bands): 11 s on 4 vCPUs (AMD EPYC).", "Together these used 8.6 vCPU-minutes."]}}